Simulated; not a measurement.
{"formula": "Zr3C2", "space_group": "R-3m", "property": "relaxed structure and formation energy", "method": {"name": "r²SCAN", "program": "dft", "known_error": "On alloys and other crystals with few anions or none in our tests, it missed measured formation enthalpies by 0.05 eV per atom and volumes by 1.5% on average. Its competing phases and elements may have used any of our builds. Put on one zero, their energies agreed within 0.13 meV per atom in nine of ten, but about one magnetic run in fifty ended in another state."}, "notes": ["A learned potential took the relaxation's first steps, and DFT finished it. No distortion of lower symmetry was looked for, except any that an order of spins or orbitals brings, so the crystal may be unstable against one.", "The hull is built from a list of measured and predicted phases of these elements, in the same method. Most of those were relaxed by a learned potential and then loosely by DFT, which in a few left the potential's cell as it was.", "In our tests the cohesive energies of 22 transition metals missed by 0.4 eV per atom on average, and a compound carries its elements' errors in proportion.", "The states at the Fermi level are averaged over about 0.1 eV.", "A label such as Zr1 counts that element's sites, in the structure's order.", "The formation energy is relative to ω-Zr (lower in r²SCAN than its usual form) and graphite."], "caution": "Some of these results are doubtful; see the notes after them.", "structure": {"cell": {"a": 3.337, "c": 24.456}, "sites": [["Zr", "3a", 0, 0, 0], ["Zr", "6c", 0, 0, 0.2271], ["C", "6c", 0, 0, 0.391]], "relaxed_in": "r²SCAN", "before_relaxation": {"source": "a calculated one, made by putting other elements into a structure from the Materials Project or the Crystallography Open Database and relaxing it with the learned potential PET-OMat", "space_group": "R-3m", "cell": {"a": 3.342, "c": 24.28}, "sites": [["Zr", "3a", 0, 0, 0], ["Zr", "6c", 0, 0, 0.2264], ["C", "6c", 0, 0, 0.3916]]}}, "values": {"formation_energy_eV_per_atom": -0.853, "energy_above_hull_meV_per_atom": 33, "cohesive_energy_eV_per_atom": 7.31, "band_gap_eV": 0.0, "states_at_fermi_level_per_eV_per_atom": 0.42, "unenhanced_sommerfeld_coefficient_mJ_per_K2_per_mol_of_atoms": 1.0, "density_g_per_cm3": 6.29, "volume_Å3_per_atom": 15.73, "magnetic_order": "antiferromagnetic", "kind_of_order_is_decided_in_this_method": true, "net_moment_μB_per_formula_unit": 0.0, "dimensions_of_bonding": 3, "is_polar": false, "nearest_neighbours_Å": {"Zr–C": 2.26}, "neighbours": {"Zr1": "6 C at 2.39 Å and 12 Zr (6 at 3.23 and 6 at 3.34 Å) [ZrC₆ octahedron]", "Zr2": "3 C at 2.26 Å and 12 Zr (3 at 3.23, 6 at 3.34 and 3 at 3.53 Å)", "C": "6 Zr (3 at 2.26 and 3 at 2.39 Å)"}, "lowest_mixture_of_other_formulas": [{"formula": "Zr6C5", "space_group": "C2/m", "share_of_atoms": 0.55, "formation_energy_eV_per_atom": -0.975, "structure_is_from": "Alexandria"}, {"formula": "Zr2C", "space_group": "Fd-3m", "share_of_atoms": 0.45, "formation_energy_eV_per_atom": -0.741, "structure_is_by_analogy": true}], "energy_above_that_mixture_meV_per_atom": 17}, "notes_on_the_results": {"notes": ["Through its 6 C, Zr1 shares edges with 12 Zr, and corners with 6 Zr (Zr–C–Zr 175°). Through its 3 C, Zr2 shares edges with 3 Zr, and corners with 9 Zr (Zr–C–Zr 95 to 175°).", "The crystal lies 33 meV per atom above another structure of this formula, one from OQMD in space group Fddd. That structure has a formation energy of −0.885 eV per atom and 15.7 Å³ per atom, and is listed with 20 atoms in its primitive cell. On its own mesh of k-points, that structure's gap is zero in r²SCAN.", "Only some starts reach its moments, and DFT often gives such a metal moments that the real one lacks, so this one's may not be real."]}, "run_times": {"relaxation_and_ground_state": ["The learned potential PET-MAD, first guess at the structure, which DFT may not use (5 atoms): 11 s on 4 vCPUs (AMD EPYC).", "r²SCAN single point, 11 runs: from 4 s (5 atoms, 121 k-points, spin-polarised) to 64 s (5 atoms, 1,250 k-points, spin-polarised) on 4 vCPUs, summing to 3.0 min.", "r²SCAN single point (10 atoms, 256 k-points, spin-polarised, light settings): 14 s on 16 vCPUs (AMD EPYC).", "r²SCAN relaxation (5 atoms, 578 k-points, 5 steps): 10 s on 4 vCPUs (AMD EPYC).", "r²SCAN relaxation (5 atoms, 1,250 k-points, spin-polarised, 5 steps): 12 s on 16 vCPUs (AMD EPYC).", "r²SCAN single point with band energies (5 atoms, 1,250 k-points, bands at 319 k-points, spin-polarised): 17 s on 16 vCPUs (AMD EPYC).", "Together these used 25 vCPU-minutes."]}}